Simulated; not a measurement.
{"formula": "Pd6Ag5Bi", "space_group": "Cmmm", "property": "orbital make-up of the electronic states", "method": {"name": "r²SCAN, with Löwdin's projections of the states", "program": "our DFT code", "known_error": "In our tests on 61 crystals, our DFT code and VASP agreed within 0.05 eV on a centre and 1 point on a share nine times in ten, but another choice of orbitals often changes a share by 10 to 60% of itself, and typically moves a centre by 0.1 eV, or by 0.3 for an early metal's d and 0.7 for a metal's p."}, "notes": ["Our DFT code projects the states on free atoms' orbitals, made orthogonal by Löwdin's method, and our own script averages over energy, so counts and shares are approximate.", "A shell's centre is the mean energy of the middle 80% of its filled states, over all its element's atoms, and its marks are the means around their 10% and 90% points. Its count includes its share of the bonds, so a formally empty shell has one too.", "Energies are from the Fermi level, and states are counted down to −12 eV, or −17 for Bi 6s and Bi 6p. A shell may have gaps between its marks, so its centre is a mean and needn't be a level. Weight in a distant band can pull a mark far out, and the centre too.", "Densities of states are of both spins, and are converged to about 5%, except beside narrow peaks and in dips. Those at the Fermi level are averaged over about 0.1 eV, so beside a steep edge they take in its tail.", "The rest of the states lies in shells that aren't named, such as most elements' outer s, or in no orbital, as between the atoms. Most metals' empty p shells aren't projected on, so their neighbours' counts and shares take in part of that weight.", "These states are calculated without spin–orbit coupling, which would split Bi 6p."], "structure": {"cell": {"a": 4.268, "b": 12.724, "c": 7.35}, "sites": [["Pd", "4k", 0, 0, 0.2527], ["Pd", "8n", 0, 0.3349, 0.2471], ["Ag", "2b", 0.5, 0, 0], ["Ag", "4i", 0, 0.1671, 0], ["Ag", "4j", 0, 0.1757, 0.5], ["Bi", "2c", 0.5, 0, 0.5]], "relaxed_in": "r²SCAN", "starting_structure": "a calculated one from the Alexandria database"}, "values": {"filled_shells": {"Pd 4d": {"electrons_per_atom": 9.5, "centre_eV": -2.3, "lower_mark_eV": -4.6, "upper_mark_eV": -1.0}, "Ag 4d": {"electrons_per_atom": 9.8, "centre_eV": -4.33, "lower_mark_eV": -5.4, "upper_mark_eV": -2.2}, "Bi 6s": {"electrons_per_atom": 1.7, "centre_eV": -11.5, "lower_mark_eV": -12.3, "upper_mark_eV": -3.4}, "Bi 6p": {"electrons_per_atom": 3.1, "centre_eV": -4.35, "lower_mark_eV": -6.1, "upper_mark_eV": -0.9}}, "states_at_the_fermi_level_per_eV_per_atom": 0.3, "mean_states_per_eV_per_atom_in_ranges_from_the_fermi_level": {"−1.5 to 0 eV": 1.08, "−0.3 to 0 eV": 0.32, "0 to 0.3 eV": 0.25, "0 to 1.5 eV": 0.29}, "shares_at_the_fermi_level_percent": {"Pd 4d": 42, "Bi 6p": 15, "Ag 4d": 9, "Bi 6s": 3, "the rest": 32}, "states_at_the_fermi_level_per_eV_per_atom_of_its_element": {"Pd 4d": 0.25, "Ag 4d": 0.063, "Bi 6s": 0.1, "Bi 6p": 0.55}}, "ground_state": {"method": "r²SCAN", "program": "our DFT code", "energy_above_hull_meV_per_atom": 13, "magnetic_order": "none"}, "notes_on_the_results": {"notes": ["Within 1.5 eV of the Fermi level the density of states, per eV and atom and averaged over about 0.1 eV, is highest (2.22) at −1.25 eV. Within 1.5 eV of the Fermi level it is lowest (0.24) at +0.15 eV.", "The remaining notes are on the crystal's structure and ground state.", "Another structure of this formula, one from Alexandria in space group Immm, lies 6 meV per atom below the crystal."]}, "run_times": {"this_property": ["Our DFT code, r²SCAN single point with density of states (12 atoms, 405 k-points, 2,304-point k-mesh for the density of states): 68 s on 16 vCPUs (Intel Xeon)."]}}